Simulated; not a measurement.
{"material": "amorphous SiO₂/largely crystalline HfO₂ with an oxide layer of 50% Be and 50% La, at 3.6×10¹⁴ cations/cm²", "family": "thinner and thicker dipole layers between amorphous silica and largely crystalline hafnia", "design": {"dopant": "La", "codopant": "Be", "share": 50, "cations": 4}, "added_cations_1e14_per_cm2": {"Be": 1.81, "La": 1.81}, "method": "Learned potentials made this structure. NEP89 quenched the two films, and PET-MAD relaxed them, and then, with every mass set to 25 u, melted the middle of the stack at 5000 K, held it at 3200 K for 4.5 ps, cooled it to 1400 K in 9 ps and then to 100 K, and relaxed it. r²SCAN at 500 eV (PAW, Γ point, dipole correction) then relaxed it for up to 12 steps, towards 0.12 eV/Å. Atoms tagged 0 stayed where the potentials put them, and those tagged 2 moved as one body. The undoped stacks' and crystalline oxides' values were calculated beforehand in the DFT code, with the same PAW files. A threshold shift is the vacuum step of a blank, which is the same stack with a layer of HfO₂, less this stack's. The blank's layer has as many cations as this one. What HSE06 adds to the blank is taken from a blank with eight. No cell was tested for whether bonds still join the silica to the hafnia.", "check_against_measurements": "At this dose the method failed its check. With La, Al and Y, mean shifts from the blank were 0.165 V off, where predicting no shift gives 0.166, though the three came out in the measured order. From the stack with no layer, which wasn't the check's zero, they were 0.05 V off. The measured values were interpolated or scaled from other doses, and the other elements and quantities are unchecked at this one. No measured shift was compared for Be. Measured with La alone, in other stacks: −55 mV for each 10¹⁴/cm² (Suarez-Segovia et al., IEEE Electron Device Letters), and −0.35 V from a cap of unknown dose (Sato et al., VLSI Symposium 2008).", "limits": "There is no silicon channel, gate metal or fixed charge, and the layer was put at the interface by hand. The potentials have no explicit long-range electrostatics. PET-MAD's energies favour large dipoles more than r²SCAN's do, so it probably exaggerates differences between layers. The slab's free faces can set its gap. The melt's height is fixed by an assumed volume for each oxide, which the added thickness mostly repeats.", "note": "This is one small glass. Its step scatters from glass to glass by 0.6 to 1.2 V, depending on the layer, so only the mean of many is a prediction. A state's shares are as the DFT code divides it among the atoms, and another division would give other shares.", "zero_of_the_shifts": "The blank only adds HfO₂ to HfO₂, which should shift nothing, yet its vacuum step lies 0.21 ± 0.05 V from that of the stack with no layer, for an unknown cause. So the zero of these shifts is unsure by about that much, and those from the blank were mostly more negative than the measured ones.", "threshold_shift_of_all_cells_V": {"mean": -0.301, "standard_error": 0.077, "cells": 127, "mean_from_the_stack_with_no_layer": -0.089}, "r2SCAN": {"vacuum_step_hafnia_less_silica_eV": -1.774, "slab_gap_eV": 4.343, "highest_filled_state_shares": {"Si": 0.0, "O": 0.95, "Hf": 0.05, "La": 0.0, "Be": 0.0}, "lowest_empty_state_shares": {"Si": 0.0, "O": 0.4, "Hf": 0.6, "La": 0.0, "Be": 0.0}, "threshold_shift_V": -0.633, "largest_force_left_eV_per_angstrom": 0.112, "dopants": {"Be": {"effective_coordination_number": 3.23, "oxygen_bond_angstrom": 1.579, "share_of_its_oxygens_on_Si": 0.86, "share_of_its_oxygens_on_Hf": 0.29}, "La": {"effective_coordination_number": 5.11, "oxygen_bond_angstrom": 2.39, "share_of_its_oxygens_on_Si": 0.73, "share_of_its_oxygens_on_Hf": 0.45}}, "Si_O_Si_bridges": 41, "oxygens_on_one_Si": 14, "O_O_bonds": 0}, "structure_from_the_learned_potentials": {"cell_angstrom": [10.5, 10.5, 28.0], "elements": "Si O O O O O Si O O O O O Si Si O Si O O O Si O O O Si O Si Si Si O O Si Si O Si Si Si O O O Si Si O Si O O Si O O O O O Si O Si O O O O Si O Si O Si O O O O O O O O O O O O O O O Hf Hf O O O O O Hf Hf Hf Hf O O O O O O O Hf O Hf Hf O Hf O Hf Hf O O O O O Hf O O O O O O Hf O O O Hf O O Hf Hf O Hf O O Hf O Hf Hf O Hf O O O O O O Hf Hf La Be O O La O O O Be", "tags": "110111110011111110000100100001110110001000001000001010101010001011100111111222121221212111212211212222212221112112122112121111122212212211122211111111111", "positions_angstrom": [[7.912, 9.595, 13.513], [4.046, 5.158, 13.363], [5.498, 1.942, 8.002], [2.237, 9.914, 14.167], [10.161, 1.277, 13.004], [8.995, 8.198, 10.433], [2.226, 6.376, 9.642], [10.24, 1.673, 15.673], [8.62, 5.064, 6.903], [3.021, 6.167, 8.209], [2.364, 3.144, 14.472], [7.153, 6.7, 11.805], [9.942, 8.026, 11.728], [9.819, 2.247, 11.809], [3.171, 6.606, 10.889], [0.587, 5.108, 11.57], [10.117, 6.378, 11.913], [2.45, 4.68, 6.0], [6.457, 4.384, 8.232], [3.416, 8.642, 6.464], [3.221, 0.674, 7.642], [8.102, 5.987, 9.48], [1.993, 8.897, 7.26], [6.089, 3.212, 7.18], [1.794, 5.136, 12.668], [8.752, 9.887, 7.525], [2.376, 6.126, 6.694], [6.188, 8.374, 8.015], [5.011, 3.895, 6.177], [3.985, 1.483, 10.125], [2.905, 4.009, 13.232], [7.092, 1.871, 12.674], [9.232, 0.253, 6.225], [7.596, 7.287, 10.372], [10.273, 6.992, 15.492], [0.744, 7.982, 7.786], [3.233, 3.182, 7.995], [9.786, 8.64, 7.697], [1.13, 7.572, 9.319], [7.53, 5.58, 8.019], [8.826, 3.444, 6.804], [0.48, 1.343, 7.843], [0.002, 1.269, 6.283], [3.533, 9.895, 5.433], [1.199, 5.123, 10.088], [3.462, 3.5, 6.396], [7.404, 2.807, 6.332], [4.726, 8.61, 7.397], [8.807, 0.345, 8.844], [3.287, 2.171, 5.489], [4.191, 0.662, 12.809], [3.953, 1.818, 8.544], [0.428, 8.091, 14.523], [2.821, 0.724, 6.036], [3.185, 3.0, 12.007], [9.991, 2.781, 5.876], [7.182, 0.238, 12.615], [9.069, 2.975, 8.346], [1.632, 8.582, 13.528], [6.768, 6.92, 7.597], [9.789, 1.638, 8.903], [0.836, 6.633, 6.856], [4.264, 1.828, 11.705], [7.237, 9.408, 7.351], [0.884, 8.692, 12.045], [10.407, 1.808, 10.377], [8.95, 8.597, 12.864], [3.229, 7.18, 5.783], [1.272, 0.677, 5.522], [10.228, 3.83, 12.035], [3.703, 6.687, 16.728], [6.454, 8.252, 9.642], [0.7, 4.004, 16.924], [8.818, 5.69, 18.785], [6.084, 2.683, 17.343], [10.079, 5.489, 22.517], [2.022, 5.495, 22.557], [7.59, 3.747, 20.749], [9.87, 3.963, 18.422], [0.874, 0.239, 22.137], [8.037, 0.349, 17.192], [10.116, 3.739, 20.56], [2.023, 8.988, 22.557], [5.984, 0.773, 15.499], [4.823, 5.501, 22.498], [9.767, 0.25, 18.4], [3.454, 8.994, 21.022], [10.345, 7.468, 18.442], [2.213, 5.404, 17.42], [3.663, 8.935, 18.808], [4.825, 2.0, 22.5], [6.408, 7.831, 17.273], [10.116, 7.241, 20.561], [4.864, 7.246, 20.54], [9.056, 2.116, 18.916], [6.806, 5.684, 15.163], [8.707, 5.497, 21.045], [9.658, 5.75, 14.719], [8.706, 1.997, 21.044], [0.874, 7.242, 22.139], [7.592, 7.249, 20.749], [6.115, 0.249, 22.132], [4.823, 8.998, 22.496], [2.623, 0.171, 18.308], [0.875, 3.74, 22.139], [2.336, 0.241, 20.739], [4.864, 3.744, 20.544], [3.619, 1.868, 18.938], [2.972, 0.832, 16.41], [3.6, 5.485, 18.951], [6.116, 3.748, 22.132], [7.425, 2.6, 14.122], [2.852, 7.509, 13.401], [7.263, 5.498, 22.561], [8.608, 10.389, 14.749], [2.338, 3.744, 20.742], [10.079, 8.997, 22.516], [7.526, 2.11, 16.196], [0.843, 5.628, 18.87], [2.025, 1.99, 22.556], [1.003, 1.393, 18.054], [6.116, 7.248, 22.129], [5.963, 5.389, 18.101], [0.935, 6.811, 16.636], [4.781, 7.195, 18.343], [7.557, 5.835, 16.989], [0.89, 9.306, 18.247], [3.455, 1.993, 21.025], [7.266, 2.0, 22.567], [7.588, 0.25, 20.75], [4.718, 3.584, 18.363], [7.263, 9.0, 22.562], [3.454, 5.496, 21.024], [3.994, 0.188, 14.762], [2.335, 7.244, 20.737], [8.706, 8.999, 21.043], [8.956, 8.936, 18.955], [8.411, 3.933, 16.885], [3.242, 3.704, 17.007], [4.863, 0.247, 20.543], [10.083, 1.99, 22.513], [10.114, 0.237, 20.558], [6.793, 9.53, 16.128], [1.534, 2.365, 16.155], [4.878, 6.962, 14.684], [3.041, 6.306, 12.389], [8.213, 2.486, 11.669], [9.092, 7.437, 16.619], [8.056, 5.142, 13.236], [6.866, 8.636, 14.317], [5.755, 2.449, 11.967], [4.723, 9.115, 15.649], [9.789, 0.914, 14.439]]}, "structure_after_r2SCAN": {"cell_angstrom": [10.5, 10.5, 28.0], "elements": "Si O O O O O Si O O O O O Si Si O Si O O O Si O O O Si O Si Si Si O O Si Si O Si Si Si O O O Si Si O Si O O Si O O O O O Si O Si O O O O Si O Si O Si O O O O O O O O O O O O O O O Hf Hf O O O O O Hf Hf Hf Hf O O O O O O O Hf O Hf Hf O Hf O Hf Hf O O O O O Hf O O O O O O Hf O O O Hf O O Hf Hf O Hf O O Hf O Hf Hf O Hf O O O O O O Hf Hf La Be O O La O O O Be", "tags": "110111110011111110000100100001110110001000001000001010101010001011100111111222121221212111212211212222212221112112122112121111122212212211122211111111111", "positions_angstrom": [[7.757, 9.867, 13.368], [3.875, 5.423, 13.364], [5.498, 1.942, 8.002], [2.129, 10.247, 13.956], [9.998, 1.589, 13.065], [8.892, 8.284, 10.29], [2.216, 6.422, 9.627], [10.035, 1.858, 15.773], [8.62, 5.064, 6.903], [3.021, 6.167, 8.209], [2.272, 3.275, 14.333], [7.071, 6.836, 11.782], [9.816, 8.244, 11.603], [9.72, 2.44, 11.761], [3.13, 6.689, 10.886], [0.468, 5.301, 11.512], [10.048, 6.608, 11.844], [2.45, 4.68, 6.0], [6.457, 4.384, 8.232], [3.416, 8.642, 6.464], [3.221, 0.674, 7.642], [8.056, 5.999, 9.501], [1.993, 8.897, 7.26], [6.089, 3.212, 7.18], [1.633, 5.331, 12.657], [8.752, 9.887, 7.525], [2.376, 6.126, 6.694], [6.188, 8.374, 8.015], [5.011, 3.895, 6.177], [3.924, 1.564, 10.124], [2.797, 4.232, 13.15], [6.986, 2.163, 12.534], [9.232, 0.253, 6.225], [7.53, 7.334, 10.326], [10.056, 7.51, 15.342], [0.744, 7.982, 7.786], [3.233, 3.182, 7.995], [9.786, 8.64, 7.697], [1.129, 7.619, 9.317], [7.53, 5.58, 8.019], [8.826, 3.444, 6.804], [0.48, 1.343, 7.843], [0.002, 1.269, 6.283], [3.533, 9.895, 5.433], [1.146, 5.209, 10.064], [3.462, 3.5, 6.396], [7.404, 2.807, 6.332], [4.726, 8.61, 7.397], [8.807, 0.345, 8.844], [3.287, 2.171, 5.489], [4.14, 1.01, 12.775], [3.953, 1.818, 8.544], [0.204, 8.593, 14.354], [2.821, 0.724, 6.036], [3.114, 3.304, 11.868], [9.991, 2.781, 5.876], [7.054, 0.537, 12.496], [9.069, 2.975, 8.346], [1.462, 8.929, 13.359], [6.768, 6.92, 7.597], [9.789, 1.638, 8.903], [0.836, 6.633, 6.856], [4.19, 2.114, 11.628], [7.237, 9.408, 7.351], [0.726, 8.99, 11.873], [10.359, 1.862, 10.398], [8.774, 8.887, 12.666], [3.229, 7.18, 5.783], [1.272, 0.677, 5.522], [10.102, 4.03, 11.959], [3.483, 7.164, 16.511], [6.358, 8.266, 9.633], [0.442, 4.504, 16.674], [8.579, 6.217, 18.593], [5.79, 3.213, 17.17], [9.84, 6.034, 22.314], [1.783, 6.039, 22.353], [7.351, 4.291, 20.545], [9.638, 4.487, 18.208], [0.635, 0.784, 21.934], [7.742, 0.848, 17.044], [9.878, 4.283, 20.356], [1.784, 9.533, 22.353], [5.766, 1.229, 15.364], [4.585, 6.045, 22.295], [9.562, 0.822, 18.129], [3.216, 9.538, 20.818], [10.11, 8.028, 18.258], [1.954, 5.92, 17.207], [3.431, 9.446, 18.622], [4.586, 2.545, 22.296], [6.205, 8.281, 17.107], [9.877, 7.785, 20.357], [4.626, 7.79, 20.336], [8.805, 2.644, 18.701], [6.603, 6.082, 15.025], [8.468, 6.041, 20.841], [9.536, 6.199, 14.626], [8.468, 2.541, 20.84], [0.636, 7.786, 21.935], [7.354, 7.793, 20.545], [5.876, 0.793, 21.928], [4.585, 9.543, 22.292], [2.394, 0.683, 18.207], [0.637, 4.285, 21.935], [2.097, 0.785, 20.535], [4.625, 4.288, 20.34], [3.405, 2.415, 18.76], [2.709, 1.253, 16.311], [3.325, 6.026, 18.744], [5.878, 4.292, 21.928], [7.31, 2.922, 13.975], [2.597, 7.763, 13.301], [7.025, 6.043, 22.358], [8.414, 10.618, 14.664], [2.1, 4.288, 20.538], [9.841, 9.542, 22.312], [7.233, 2.58, 16.092], [0.591, 6.132, 18.661], [1.787, 2.535, 22.353], [0.834, 2.004, 18.021], [5.878, 7.793, 21.925], [5.706, 5.894, 17.948], [0.72, 7.39, 16.486], [4.526, 7.712, 18.126], [7.304, 6.342, 16.854], [0.668, 9.865, 18.056], [3.217, 2.538, 20.821], [7.028, 2.544, 22.363], [7.35, 0.795, 20.546], [4.442, 4.125, 18.185], [7.025, 9.544, 22.359], [3.216, 6.04, 20.82], [3.771, 0.63, 14.685], [2.097, 7.788, 20.533], [8.468, 9.544, 20.839], [8.742, 9.498, 18.74], [8.171, 4.424, 16.708], [2.965, 4.2, 16.821], [4.624, 0.791, 20.339], [9.845, 2.535, 22.309], [9.876, 0.782, 20.354], [6.606, 9.974, 15.95], [1.318, 2.804, 16.08], [4.725, 7.391, 14.48], [2.855, 6.505, 12.38], [8.13, 2.682, 11.516], [8.853, 7.958, 16.428], [7.974, 5.366, 13.219], [6.654, 8.976, 14.156], [5.668, 2.77, 11.825], [4.547, 9.55, 15.509], [9.587, 1.167, 14.471]]}, "run_times": ["melt and quench of 2 cells with the learned potential PET-MAD, 64 runs (153 atoms): 1,815 to 4,744 s each on 4 vCPUs (AMD EPYC, Intel Xeon).", "r²SCAN relaxation, 127 runs (153 atoms): 96 to 649 s each on 16 vCPUs (AMD EPYC, Intel Xeon).", "HSE06 single point, 4 runs (153 atoms): 370 to 755 s each on 16 vCPUs (AMD EPYC, Intel Xeon)."]}